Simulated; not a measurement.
{"formula": "PbBrF", "space_group": "P4/nmm", "property": "relaxed structure and ground state", "method": {"name": "SCAN", "program": "VASP 6.6.1", "in_general": "The crystal is relaxed with density functional theory in VASP, a plane-wave PAW code, using SCAN, a meta-GGA functional, with spin. DFT starts from a learned potential's guess (PET-MAD or PET-OMat) where that lies near the starting structure, and from the starting structure too where the guess goes far. A few collinear magnetic orders are tried wherever a moment survives, and the relaxation keeps the starting symmetry unless such an order lowers it. All this is at 0 K, for perfectly ordered crystals, without zero-point energy, spin–orbit coupling, a Hubbard U or long-range dispersion forces. VASP gives the energies, forces and stresses, and our own optimiser moves the atoms and the cell, with the stress corrected for the finite cutoff.", "caveats": ["Spin–orbit coupling, which is left out, may narrow this gap. In our tests on 186 insulators with lead, pooled over methods from PBE and r²SCAN to hybrids and G₀W₀, it took 0.3 eV off the gap in the median, and up to 1.4."]}, "structure": {"origin_choice": 2, "cell": {"a": 4.163, "c": 7.713}, "sites": [["Pb", "2c", 0.25, 0.25, 0.1898], ["Br", "2c", 0.25, 0.25, 0.6526], ["F", "2a", 0.75, 0.25, 0]], "relaxed_in": "SCAN", "starting_structure": "a measured one from the Crystallography Open Database", "before_relaxation": {"space_group": "P4/nmm", "origin_choice": 2, "cell": {"a": 4.18, "c": 7.59}, "sites": [["Pb", "2c", 0.25, 0.25, 0.195], ["Br", "2c", 0.25, 0.25, 0.65], ["F", "2a", 0.75, 0.25, 0]]}}, "values": {"volume_Å3_per_atom": 22.28, "density_g_per_cm3": 7.61, "formation_energy_eV_per_atom": -1.767, "band_gap_eV": 2.84, "least_direct_gap_eV": 2.84, "magnetic_order": "none"}, "measured": ["Measured at an unlisted temperature: a = 4.180 Å and c = 7.590 Å (Bannister, Mineralogical Magazine and Journal of the Mineralogical Society, 1935; COD 9011785). Cells that old were often given in kX units, and so may be 0.2% too short. The relaxed volume is 0.8% larger. In the measured cell, the relaxed fractional coordinates put every atom within 0.04 Å of its measured place."], "notes_on_the_results": {"notes": ["Relaxed PbBrF: space group P4/nmm, 6 atoms in the primitive cell, 22.28 Å³ per atom, 7.61 g/cm³", "Neighbours: Pb has 4 F at 2.54 Å and 5 Br (4 at 3.18 and 1 at 3.57 Å) [1 more Br at 4.14 Å]. Br has 5 Pb (4 at 3.18 and 1 at 3.57 Å). F has 4 Pb at 2.54 Å.", "Formation energy: −1.767 eV per atom, from fcc Pb (space group Fm-3m), solid Br₂ (space group Cmce) and F₂ molecules.", "Magnetism: no moments survive from a start with parallel spins.", "Band gap (SCAN): 2.84 eV, direct, at Z. Spin–orbit coupling, which is left out, may narrow this gap. In our tests on 186 insulators with lead, pooled over methods from PBE and r²SCAN to hybrids and G₀W₀, it took 0.3 eV off the gap in the median, and up to 1.4."]}, "run_times": {"this_calculation": ["VASP, SCAN single point (6 atoms, 36 k-points, spin-polarised, light settings): 64 s on 4 vCPUs (AMD EPYC).", "The learned potential PET-OMat, finite-difference Hessian to precondition DFT's relaxation, 2 runs (6 atoms): 8 to 10 s each on 4 vCPUs (AMD EPYC).", "VASP, SCAN relaxation, 2 runs (6 atoms): 3.0 min (36 k-points, 4 steps) and 3.7 min (150 k-points, 3 steps) on 4 vCPUs (AMD EPYC).", "VASP, SCAN single point with band energies (6 atoms, 64 k-points, bands at 86 k-points): 4.1 min on 4 vCPUs (AMD EPYC).", "Together these used 49 vCPU-minutes."]}}